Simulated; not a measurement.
{"material": "amorphous SiO₂/largely crystalline HfO₂ with an oxide layer of 50% Lu and 50% Pm", "family": "dipole layers between amorphous silica and largely crystalline hafnia", "design": {"dopant": "Lu", "codopant": "Pm", "share": 50}, "added_cations_1e14_per_cm2": {"Lu": 3.63, "Pm": 3.63}, "method": "Learned potentials made this structure. NEP89 quenched the two films, and PET-MAD relaxed them, and then, with every mass set to 25 u, melted the middle of the stack at 5000 K, held it at 3200 K for 4.5 ps, cooled it to 1400 K in 9 ps and then to 100 K, and relaxed it. r²SCAN in our DFT code at 500 eV (PAW, Γ point, dipole correction) then relaxed it for up to 12 steps, towards 0.12 eV/Å. Atoms tagged 0 stayed where the potentials put them, and those tagged 2 moved as one body. The undoped stacks' and crystalline oxides' values were calculated beforehand in our DFT code, with the same PAW files. A threshold shift is the vacuum step of a blank, which is the same stack with a layer of HfO₂, less this stack's. The learned potential is poor for open 4f shells, so it melted La in place of Pm, and only the DFT relaxation tells the two apart. There Pm is trivalent, with its 4f electrons held in the core, so their levels are left out of the gap.", "check_against_measurements": "This method missed its check: for six elements, differences between mean shifts were 0.32 V off, where 0.25 was allowed and predicting no change gives 0.44. That supports a large change's direction, and not its size. The other quantities are unchecked. No measured shift was compared for Lu. No measured shift was compared for Pm.", "limits": "There is no silicon channel, gate metal or fixed charge, and the layer was put at the interface by hand. The potentials have no explicit long-range electrostatics. PET-MAD's energies favour large dipoles more than r²SCAN's do, so it probably exaggerates differences between layers. The slab's free faces can set its gap. The melt's height is fixed by an assumed volume for each oxide, which the added thickness mostly repeats.", "note": "This is one small glass. Its step scatters from glass to glass by 0.6 to 1.2 V, depending on the layer, so only the mean of many is a prediction. A state's shares are as our DFT code divides it among the atoms, and another division would give other shares.", "caution": "Some of these results are doubtful; see the notes after them.", "zero_of_the_shifts": "The blank only adds HfO₂ to HfO₂, which should shift nothing, yet its vacuum step lies 0.26 ± 0.05 V from that of the stack with no layer, for an unknown cause. So the zero of these shifts is unsure by about that much, and those from the blank were mostly more negative than the measured ones.", "threshold_shift_of_all_cells_V": {"mean": -0.48, "standard_error": 0.073, "cells": 127, "mean_from_the_stack_with_no_layer": -0.215}, "r2SCAN": {"vacuum_step_hafnia_less_silica_eV": -0.95, "slab_gap_eV": 4.063, "highest_filled_state_shares": {"O": 0.91, "Si": 0.01, "Hf": 0.04, "Lu": 0.04, "Pm": 0.01}, "lowest_empty_state_shares": {"O": 0.4, "Si": 0.0, "Hf": 0.6, "Lu": 0.0, "Pm": 0.0}, "threshold_shift_V": -0.575, "largest_force_left_eV_per_angstrom": 0.115, "dopants": {"Lu": {"effective_coordination_number": 4.7, "oxygen_bond_angstrom": 2.176, "share_of_its_oxygens_on_Si": 0.65, "share_of_its_oxygens_on_Hf": 0.35}, "Pm": {"effective_coordination_number": 5.36, "oxygen_bond_angstrom": 2.387, "share_of_its_oxygens_on_Si": 0.52, "share_of_its_oxygens_on_Hf": 0.48}}, "Si_O_Si_bridges": 41, "oxygens_on_one_Si": 14, "O_O_bonds": 0}, "structure_from_the_learned_potentials": {"cell_angstrom": [10.5, 10.5, 29.0], "elements": "O Si Si O O O Si O O O O Si O Si Si O Si Si O O O Si Si O O O O O O O O O Si O O O Si Si O O O Si O O O O Si O Si O Si O O O O Si O O Si Si O O Si Si O O Si O Si O O O Hf O O Hf O O Hf O O O Hf Hf Hf O O Hf O O Hf O O Hf O O O Hf O O O O O O Hf Hf O O O O O O O O O O O Hf Hf O O O O O O Hf Hf O O Hf O O Hf Hf Hf O O O O Hf O Hf Hf Hf O O O Lu Pm O O O Pm O Pm Pm O Lu Lu Lu O O O O", "tags": "11011110011110101111101110110111100101000000001100000110011111001001000012212211222112212211122211111112211121121222122111212212221122222111122111111111111111111111", "positions_angstrom": [[1.478, 2.559, 9.53], [1.588, 7.897, 9.248], [0.545, 3.571, 8.744], [0.033, 3.435, 14.542], [0.276, 7.196, 9.765], [10.409, 4.597, 9.926], [4.718, 1.851, 11.745], [4.433, 6.752, 5.157], [5.133, 9.379, 5.653], [5.909, 0.371, 14.92], [4.876, 5.584, 9.426], [9.862, 6.066, 10.442], [5.649, 3.046, 12.441], [8.955, 9.348, 6.794], [10.26, 9.814, 13.762], [5.259, 4.156, 5.213], [10.125, 2.573, 13.23], [4.679, 10.177, 14.082], [8.08, 6.459, 14.308], [5.0, 9.3, 10.079], [6.415, 4.107, 14.834], [8.358, 6.497, 8.047], [0.994, 9.782, 11.224], [8.998, 8.796, 13.501], [3.379, 2.622, 11.293], [4.256, 7.725, 7.594], [8.516, 6.434, 9.644], [9.638, 6.394, 12.028], [6.817, 6.023, 7.971], [5.66, 1.377, 10.433], [4.516, 0.587, 12.691], [5.112, 8.657, 13.63], [5.839, 10.465, 9.423], [9.848, 2.943, 7.77], [9.446, 10.3, 8.008], [0.901, 9.27, 12.752], [4.066, 5.213, 5.591], [1.818, 2.244, 11.084], [5.896, 3.523, 7.623], [5.955, 1.586, 5.698], [10.474, 4.151, 5.48], [6.244, 3.152, 6.077], [1.408, 8.662, 7.831], [2.59, 8.597, 5.59], [10.284, 9.016, 5.868], [8.441, 7.936, 7.367], [5.247, 4.201, 13.684], [9.012, 1.627, 10.043], [6.064, 0.06, 6.311], [7.864, 3.404, 5.891], [1.165, 8.214, 6.298], [2.559, 4.74, 5.143], [1.379, 4.453, 7.647], [7.429, 10.125, 9.591], [1.734, 0.678, 11.257], [1.242, 4.994, 6.095], [0.971, 6.608, 6.126], [2.62, 6.652, 9.293], [8.52, 7.262, 12.965], [8.995, 0.125, 9.537], [0.844, 2.901, 12.17], [6.975, 4.179, 9.901], [9.262, 3.897, 6.555], [3.867, 6.323, 8.384], [2.066, 8.877, 10.417], [5.434, 0.229, 7.811], [4.122, 8.143, 5.996], [10.034, 9.791, 10.514], [6.134, 4.733, 8.685], [9.126, 5.378, 7.197], [7.634, 10.082, 6.154], [3.843, 5.244, 7.19], [3.812, 2.112, 18.574], [5.558, 7.578, 22.04], [5.557, 10.301, 21.846], [0.276, 2.091, 18.534], [9.058, 7.577, 22.038], [7.31, 5.091, 23.801], [0.311, 7.011, 17.972], [3.873, 3.642, 19.978], [9.06, 10.301, 21.847], [0.307, 2.651, 23.851], [9.058, 3.798, 23.428], [9.049, 4.724, 19.725], [7.333, 2.164, 18.508], [3.807, 5.092, 23.801], [9.056, 2.327, 22.038], [3.673, 7.198, 18.061], [3.807, 7.9, 23.853], [7.308, 2.65, 23.857], [9.203, 9.842, 19.744], [0.288, 3.611, 20.033], [7.264, 3.682, 19.916], [9.059, 9.048, 23.43], [0.309, 7.9, 23.853], [0.309, 10.342, 23.804], [9.247, 8.434, 18.024], [2.074, 4.714, 19.776], [3.857, 0.834, 20.232], [5.609, 0.784, 18.178], [7.356, 6.207, 20.205], [7.233, 8.919, 19.602], [0.24, 0.843, 20.191], [0.307, 5.092, 23.801], [2.059, 3.798, 23.428], [7.412, 7.333, 18.334], [8.742, 5.859, 18.007], [4.082, 7.043, 16.177], [7.308, 10.34, 23.804], [2.047, 3.249, 18.316], [5.605, 6.29, 18.265], [9.06, 5.051, 21.844], [3.765, 6.178, 20.154], [2.059, 10.3, 21.846], [5.559, 5.052, 21.845], [5.559, 2.327, 22.041], [7.289, 0.937, 20.21], [5.559, 3.798, 23.428], [7.308, 6.463, 22.328], [5.544, 3.32, 18.045], [9.101, 3.281, 18.178], [0.266, 6.122, 19.87], [2.059, 2.326, 22.039], [9.026, 0.651, 18.215], [3.808, 2.651, 23.854], [3.808, 1.211, 22.329], [5.547, 4.851, 19.716], [7.309, 7.9, 23.855], [2.057, 5.052, 21.845], [2.058, 9.048, 23.429], [2.215, 5.829, 18.076], [4.016, 8.865, 19.332], [0.307, 6.462, 22.327], [5.559, 9.048, 23.43], [0.307, 1.212, 22.328], [2.058, 7.578, 22.037], [3.808, 10.342, 23.805], [0.384, 8.795, 20.004], [2.083, 0.638, 18.386], [2.102, 9.739, 19.754], [3.515, 1.972, 16.587], [7.307, 1.212, 22.33], [3.808, 6.463, 22.327], [5.592, 10.122, 19.788], [3.297, 10.208, 14.872], [5.102, 5.73, 13.206], [1.881, 8.451, 17.842], [5.742, 7.104, 14.958], [5.211, 7.506, 11.439], [0.244, 5.755, 16.4], [7.507, 1.967, 16.468], [0.038, 9.767, 15.346], [8.106, 10.179, 16.14], [9.955, 0.91, 13.423], [1.976, 3.843, 15.912], [8.785, 4.57, 15.668], [3.977, 3.542, 14.445], [7.589, 2.687, 11.083], [1.863, 0.088, 16.299], [5.478, 2.305, 15.818], [8.709, 3.144, 12.756], [6.877, 8.164, 16.553], [0.69, 1.888, 16.561], [7.265, 7.535, 12.011]]}, "structure_after_r2SCAN": {"cell_angstrom": [10.5, 10.5, 29.0], "elements": "O Si Si O O O Si O O O O Si O Si Si O Si Si O O O Si Si O O O O O O O O O Si O O O Si Si O O O Si O O O O Si O Si O Si O O O O Si O O Si Si O O Si Si O O Si O Si O O O Hf O O Hf O O Hf O O O Hf Hf Hf O O Hf O O Hf O O Hf O O O Hf O O O O O O Hf Hf O O O O O O O O O O O Hf Hf O O O O O O Hf Hf O O Hf O O Hf Hf Hf O O O O Hf O Hf Hf Hf O O O Lu Pm O O O Pm O Pm Pm O Lu Lu Lu O O O O", "tags": "11011110011110101111101110110111100101000000001100000110011111001001000012212211222112212211122211111112211121121222122111212212221122222111122111111111111111111111", "positions_angstrom": [[1.478, 2.514, 9.479], [1.572, 7.835, 9.208], [0.545, 3.571, 8.744], [0.026, 3.125, 14.473], [0.234, 7.117, 9.609], [10.419, 4.547, 9.931], [4.663, 1.617, 11.682], [4.433, 6.752, 5.157], [5.133, 9.379, 5.653], [5.883, 0.007, 14.723], [4.881, 5.593, 9.427], [9.867, 6.018, 10.391], [5.609, 2.766, 12.435], [8.955, 9.348, 6.794], [10.136, 9.62, 13.639], [5.259, 4.156, 5.213], [10.063, 2.355, 13.138], [4.661, 9.825, 13.886], [8.167, 6.191, 14.223], [5.02, 9.104, 10.01], [6.294, 4.025, 14.728], [8.358, 6.497, 8.047], [0.934, 9.654, 11.185], [8.845, 8.631, 13.393], [3.34, 2.444, 11.277], [4.256, 7.725, 7.594], [8.497, 6.379, 9.641], [9.717, 6.331, 11.978], [6.817, 6.023, 7.971], [5.625, 1.216, 10.379], [4.451, 0.311, 12.556], [5.128, 8.328, 13.418], [5.824, 10.314, 9.391], [9.848, 2.943, 7.77], [9.446, 10.3, 8.008], [0.817, 9.08, 12.686], [4.066, 5.213, 5.591], [1.774, 2.115, 11.019], [5.896, 3.523, 7.623], [5.955, 1.586, 5.698], [10.474, 4.151, 5.48], [6.244, 3.152, 6.077], [1.408, 8.662, 7.831], [2.59, 8.597, 5.59], [10.284, 9.016, 5.868], [8.441, 7.936, 7.367], [5.126, 3.995, 13.563], [8.956, 1.534, 10.078], [6.064, 0.06, 6.311], [7.864, 3.404, 5.891], [1.165, 8.214, 6.298], [2.559, 4.74, 5.143], [1.379, 4.453, 7.647], [7.416, 9.997, 9.543], [1.661, 0.553, 11.188], [1.242, 4.994, 6.095], [0.971, 6.608, 6.126], [2.605, 6.596, 9.272], [8.509, 7.047, 12.892], [8.957, 0.044, 9.534], [0.748, 2.749, 12.071], [6.94, 4.145, 9.909], [9.262, 3.897, 6.555], [3.867, 6.323, 8.384], [2.031, 8.76, 10.416], [5.434, 0.229, 7.811], [4.122, 8.143, 5.996], [9.976, 9.663, 10.48], [6.134, 4.733, 8.685], [9.126, 5.378, 7.197], [7.634, 10.082, 6.154], [3.843, 5.244, 7.19], [3.824, 1.596, 18.283], [5.588, 7.005, 21.721], [5.587, 9.728, 21.528], [0.287, 1.598, 18.242], [9.088, 7.004, 21.72], [7.34, 4.518, 23.483], [0.337, 6.549, 17.68], [3.894, 3.114, 19.68], [9.09, 9.728, 21.528], [0.337, 2.077, 23.533], [9.088, 3.225, 23.11], [9.066, 4.22, 19.398], [7.366, 1.665, 18.21], [3.837, 4.519, 23.483], [9.086, 1.754, 21.72], [3.702, 6.705, 17.758], [3.837, 7.327, 23.535], [7.337, 2.077, 23.538], [9.216, 9.319, 19.42], [0.305, 3.091, 19.736], [7.29, 3.158, 19.613], [9.089, 8.474, 23.111], [0.338, 7.326, 23.534], [0.338, 9.769, 23.485], [9.251, 7.923, 17.749], [2.098, 4.21, 19.46], [3.897, 0.299, 19.922], [5.656, 0.29, 17.873], [7.391, 5.676, 19.882], [7.249, 8.39, 19.334], [0.25, 0.297, 19.865], [0.337, 4.519, 23.483], [2.088, 3.224, 23.109], [7.417, 6.846, 18.034], [8.714, 5.351, 17.655], [4.118, 6.668, 15.889], [7.338, 9.767, 23.485], [2.065, 2.752, 18.036], [5.622, 5.779, 17.95], [9.089, 4.478, 21.525], [3.791, 5.643, 19.84], [2.088, 9.727, 21.528], [5.588, 4.479, 21.527], [5.588, 1.754, 21.722], [7.323, 0.403, 19.9], [5.588, 3.225, 23.11], [7.337, 5.89, 22.009], [5.553, 2.838, 17.75], [9.131, 2.794, 17.872], [0.286, 5.597, 19.549], [2.088, 1.753, 21.72], [8.999, 0.151, 17.89], [3.838, 2.078, 23.536], [3.837, 0.638, 22.011], [5.567, 4.32, 19.392], [7.338, 7.326, 23.537], [2.087, 4.478, 21.526], [2.088, 8.474, 23.11], [2.255, 5.318, 17.742], [4.049, 8.352, 19.016], [0.337, 5.889, 22.008], [5.589, 8.475, 23.111], [0.336, 0.638, 22.01], [2.087, 7.005, 21.718], [3.838, 9.768, 23.486], [0.409, 8.263, 19.676], [2.115, 0.158, 18.118], [2.122, 9.212, 19.441], [3.538, 1.509, 16.298], [7.337, 0.639, 22.011], [3.837, 5.89, 22.009], [5.622, 9.606, 19.472], [3.255, 9.743, 14.61], [4.994, 5.463, 12.938], [1.901, 7.973, 17.531], [5.808, 6.714, 14.729], [5.21, 7.299, 11.36], [0.27, 5.324, 16.119], [7.506, 1.574, 16.163], [-0.111, 9.507, 15.214], [8.002, 9.783, 15.894], [9.86, 0.703, 13.262], [1.938, 3.417, 15.758], [8.785, 4.261, 15.43], [3.868, 3.317, 14.312], [7.503, 2.603, 11.078], [1.858, -0.366, 16.047], [5.484, 2.009, 15.581], [8.637, 3.006, 12.784], [6.834, 7.82, 16.338], [0.746, 1.452, 16.292], [7.232, 7.187, 11.959]]}, "notes_on_the_results": {"known_limit": "Where our DFT code holds a lanthanide's 4f shell in the core, it uses pslibrary's PAW files with an added f projector. That projector was set by agreement with VASP, so a repeat in VASP isn't wholly independent. "}, "run_times": ["melt and quench of 2 cells with the learned potential PET-MAD, 64 runs (164 atoms): 2,799 to 5,466 s each on 4 vCPUs (AMD EPYC, Intel Xeon).", "r²SCAN relaxation in our DFT code, 128 runs (164 atoms): 192 to 1,588 s each on 16 vCPUs (AMD EPYC, Intel Xeon).", "HSE06 single point in our DFT code, 4 runs (164 atoms): 889 to 1,066 s each on 16 vCPUs (Intel Xeon)."]}